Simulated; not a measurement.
{"title": "H₂(g) + Br* → H* + HBr(g), at a surface Ge atom on Br-covered Ge(001)-2×1", "sort": "exchange with a surface group", "process": "epitaxy on Ge from the vapour, or its doping, pretreatment or contamination", "equation": "H₂(g) + Br* → H* + HBr(g)", "surface": "Br-covered Ge(001)-2×1: rows of dimers, eight to a cell. Each dangling bond bears Br. The site is a surface Ge atom. In the equation, * marks a group on the surface.", "molecules": ["hydrogen"], "series": [{"series": "exchange with a surface group, as the crystal changes (reaction: H₂(g) + Br* → H* + HBr(g); face: (001)-2×1; cover of the other sites: Br)", "what_changes": "the crystal", "here": "Ge, at a surface Ge atom"}, {"series": "exchange with a surface group, as the face changes (reaction: H₂(g) + Br* → H* + HBr(g); crystal: Ge; cover of the other sites: Br; at a surface Ge atom)", "what_changes": "the face", "here": "(001)-2×1"}], "method": {"slab": "The slab has 7 atomic layers, and was built at the bulk's r²SCAN+rVV10 lattice constants. Its lowest two layers are held, as is the underside's ending of H. The top's reconstruction and cover were chosen, and weren't tested against others. For this record DFT relaxed all but the 64 held atoms of the slab's 160 (Ge₁₁₂H₃₂Br₁₆), in a periodic cell of 16.00 by 16.00 Å at 90° (2.56 nm²) that is 27.5 Å high.", "dft": "Plane-wave PAW DFT in our DFT code, with a cutoff of 510 eV (around which the plane waves fade out), the single k-point (0.25, 0.25), Gaussian smearing of 0.02 eV and a dipole correction. Each gas is one molecule in a box, at the same cutoff. Structures were converged on r²SCAN+rVV10's own forces, to 0.03 eV/Å unless a doubt says otherwise, by our optimiser, in which a learned potential only chooses the next point. Each energy is then a single point with a search for lower electronic states, magnetic ones included. The values in HSE06-D3(BJ), rev-vdW-DF2, RPBE and ωB97M-V are such single points on r²SCAN+rVV10's structures, and not those methods' own minima or saddles. RPBE has no dispersion term, so can put a state that dispersion binds, as it does a large adsorbed molecule, far too high.", "search": "Paths were searched with the potential PET-MAD (PET-MAD-S 1.6, learned from r²SCAN without spin), with D3(BJ) added. From 1 choice of reacting atoms it relaxed 102 poses with the bonds half made, tried to climb from 8 of them to saddles, and drove the bonds from 10 other starts, and found 18 paths, repeats included. 3 of the lowest paths were then tried in DFT. The record gives one that runs downhill from the gas if there is one, and otherwise the lowest, preferring those without side reactions. Each saddle has a negative curvature in DFT, and was followed down on both sides. A lower path, or another reaction altogether, may exist. Any barrier between the gas and the path's start wasn't searched for in DFT.", "clusters": "A value “on a cluster” is the slab's in ωB97M-V, plus the named method's less ωB97M-V's on H11BrGe4, which is cut from each structure around the reacting atoms, with H on its 9 cut bonds. A gas is its own cluster. Those runs are our DFT code's, all-electron and scalar-relativistic, with the functionals in x2c-TZVPPall with added diffuse functions, and with no counterpoise correction. CCSD(T) is on restricted Hartree–Fock orbitals, with a frozen core and frozen natural orbitals, in x2c-TZVPPall, and MP2 adds the step to x2c-QZVPPall with diffuse functions, without extrapolating. Whatever the cluster leaves out, such as most of a molecule's binding by dispersion, stays the hybrid's. As a test of the cut, the change from r²SCAN+rVV10 to ωB97M-V in the barrier differs by 0.01 eV between cluster and slab, or 1% of that value.", "zero_point_terms": "They are harmonic, from the vibrations of 7 atoms at and around the reacting bonds, with all the others held. Each is for r²SCAN+rVV10's own states, and needn't suit a method whose value is between others.", "warnings": "The optimiser's points go through the program's interface for dynamics, which can warn of a trajectory's energy whenever the search jumps to an unrelated structure. A real change of electronic state at a given structure shows against its single point, and is then listed as a doubt."}, "known_errors": ["This sort of step hasn't been checked against measurements. Where 17 of our saddles' energies from the gas were set against experiments, mostly for small molecules on silicon and metals, r²SCAN+rVV10 was off by 0.38 eV on average (70% of their mean size), and too low in 16. On the same structures the error was 0.30 eV (55%) in rev-vdW-DF2, 0.28 eV (51%) in RPBE.", "In 94 random steps of this kind, a second search with two to four times the tries found a path more than 0.1 eV lower, or one with no barrier, in 6, where barriers averaged 1.0 eV. Six slower ones hadn't ended, and neither search can find a mechanism that wasn't among its routes.", "On our structures, mostly of non-metals, VASP's single points repeated 133 of r²SCAN+rVV10's barriers to 0.008 eV on average (1% of their mean size), and 159 reaction energies to 0.012 eV (1%). A finer k-mesh moved such values by under 0.01 eV on average (under 1%), and by 0.17 eV at most.", "Energies are electronic ones, extrapolated to no smearing, with no zero-point, thermal or entropy terms and no spin–orbit coupling. They hold for this slab and coverage, and the slab's size wasn't varied for this case."], "reacting_bonds": {"site_and_mechanism": "the two bonds swap partners", "bonds_to_form": ["H161–Ge11", "H162–Br159"], "bonds_to_break": ["H161–H162", "Ge11–Br159"]}, "outcome": "One saddle was found on the path.", "values": [{"quantity": "barrier", "definition": "The energy of the saddle less that of the path's start.", "eV": {"r²SCAN+rVV10": 1.79, "CCSD(T) on a cluster": 1.99, "HSE06-D3(BJ)": 1.8, "rev-vdW-DF2": 1.75, "RPBE": 2.18, "ωB97M-V": 1.91}, "agreement": "The slab's 4 methods with dispersion span 0.16 eV, or 9% of r²SCAN+rVV10's value.", "zero_point_term_to_add_eV": {"r²SCAN+rVV10": 0.04}}, {"quantity": "saddle's energy from the gas", "definition": "The energy of the saddle less that of the reactants apart. It's negative where the saddle lies below the gas's level.", "eV": {"r²SCAN+rVV10": 1.76, "CCSD(T) on a cluster": 1.94, "HSE06-D3(BJ)": 1.75, "rev-vdW-DF2": 1.72, "RPBE": 2.21, "ωB97M-V": 1.86}, "agreement": "The slab's 4 methods with dispersion agree on the sign, and span 0.14 eV, or 8% of r²SCAN+rVV10's value. RPBE, without dispersion, has the same sign as r²SCAN+rVV10.", "zero_point_term_to_add_eV": {"r²SCAN+rVV10": 0.07}}, {"quantity": "reverse barrier", "definition": "The energy of the saddle less that of the path's end.", "eV": {"r²SCAN+rVV10": 1.23, "CCSD(T) on a cluster": 1.49, "HSE06-D3(BJ)": 1.25, "rev-vdW-DF2": 1.17, "RPBE": 1.76, "ωB97M-V": 1.4}, "agreement": "The slab's 4 methods with dispersion span 0.23 eV, or 19% of r²SCAN+rVV10's value.", "zero_point_term_to_add_eV": {"r²SCAN+rVV10": -0.02}}, {"quantity": "adsorption energy", "definition": "The energy of the path's start less that of the reactants apart. It's negative where the gas binds, before it reacts. Only places near the reacting sites were searched.", "eV": {"r²SCAN+rVV10": -0.03, "CCSD(T) on a cluster": -0.04, "HSE06-D3(BJ)": -0.05, "rev-vdW-DF2": -0.03, "RPBE": 0.02, "ωB97M-V": -0.04}, "agreement": "The slab's 4 methods with dispersion agree on the sign, and span 0.02 eV.", "zero_point_term_to_add_eV": {"r²SCAN+rVV10": 0.03}}, {"quantity": "reaction energy", "definition": "The energy of the products apart less that of the reactants apart. It's negative where the step releases energy. The surface after was relaxed from this path's end, and may not be in its lowest form.", "eV": {"r²SCAN+rVV10": 0.73, "CCSD(T) on a cluster": 0.64, "HSE06-D3(BJ)": 0.76, "rev-vdW-DF2": 0.75, "RPBE": 0.42, "ωB97M-V": 0.64}, "agreement": "The slab's 4 methods with dispersion agree on the sign, and span 0.12 eV, or 16% of r²SCAN+rVV10's value. RPBE, without dispersion, has the same sign as r²SCAN+rVV10.", "zero_point_term_to_add_eV": {"r²SCAN+rVV10": 0.06}}, {"quantity": "reaction energy before anything leaves", "definition": "The energy of the path's end less that of the reactants apart.", "eV": {"r²SCAN+rVV10": 0.53, "CCSD(T) on a cluster": 0.45, "HSE06-D3(BJ)": 0.5, "rev-vdW-DF2": 0.55, "RPBE": 0.45, "ωB97M-V": 0.47}, "agreement": "The slab's 4 methods with dispersion agree on the sign, and span 0.08 eV, or 15% of r²SCAN+rVV10's value. RPBE, without dispersion, has the same sign as r²SCAN+rVV10.", "zero_point_term_to_add_eV": {"r²SCAN+rVV10": 0.09}}, {"quantity": "desorption energy of what leaves", "definition": "The energy of the products apart less that of the path's end. It includes the surface's relaxation afterwards, and no barrier to it was searched for.", "eV": {"r²SCAN+rVV10": 0.19, "CCSD(T) on a cluster": 0.19, "HSE06-D3(BJ)": 0.25, "rev-vdW-DF2": 0.2, "RPBE": -0.03, "ωB97M-V": 0.18}, "agreement": "The slab's 4 methods with dispersion agree on the sign, and span 0.07 eV, or 37% of r²SCAN+rVV10's value.", "zero_point_term_to_add_eV": {"r²SCAN+rVV10": -0.03}}], "rate_constants": {"about": "log₁₀ of rates in s⁻¹ over one saddle at one site, by harmonic transition-state theory. Each takes its method's energies, and r²SCAN+rVV10's quantum vibrations of the atoms that the zero-point terms cover, with those under 50 cm⁻¹ raised to that. The spread is that of the methods with dispersion. It isn't the whole error, since tunnelling, other paths, anharmonic motion and the other atoms' entropy are left out. None is given where a barrier is too low for the theory, or from a molecule that the method binds by under 3kT. They haven't been checked against measurements, and aren't rates of growth or etching.", "tables": [{"of": "From the gas over the saddle. It's for a free site and an ideal gas at 1 Torr, and holds while adsorbed molecules mostly desorb again. None is given where they would mostly fill the site.", "rates": [{"celsius": 300, "log10_per_second": {"r²SCAN+rVV10": -11.6, "CCSD(T) on a cluster": -13.2, "HSE06-D3(BJ)": -11.5, "rev-vdW-DF2": -11.2, "RPBE": -15.6, "ωB97M-V": -12.5}, "spread_in_decades": 2.0}, {"celsius": 400, "log10_per_second": {"r²SCAN+rVV10": -9.3, "CCSD(T) on a cluster": -10.6, "HSE06-D3(BJ)": -9.2, "rev-vdW-DF2": -9.0, "RPBE": -12.6, "ωB97M-V": -10.0}, "spread_in_decades": 1.6}, {"celsius": 500, "log10_per_second": {"r²SCAN+rVV10": -7.5, "CCSD(T) on a cluster": -8.7, "HSE06-D3(BJ)": -7.5, "rev-vdW-DF2": -7.3, "RPBE": -10.5, "ωB97M-V": -8.2}, "spread_in_decades": 1.4}]}, {"of": "Backwards from the path's end over the saddle. The molecule can desorb instead, so this doesn't rank gases by how readily they react.", "rates": [{"celsius": 300, "log10_per_second": {"r²SCAN+rVV10": 1.5, "CCSD(T) on a cluster": -0.8, "HSE06-D3(BJ)": 1.3, "rev-vdW-DF2": 2.0, "RPBE": null, "ωB97M-V": 0.0}, "spread_in_decades": 2.8}, {"celsius": 400, "log10_per_second": {"r²SCAN+rVV10": null, "CCSD(T) on a cluster": null, "HSE06-D3(BJ)": 2.9, "rev-vdW-DF2": null, "RPBE": null, "ωB97M-V": null}}, {"celsius": 500, "log10_per_second": {"r²SCAN+rVV10": null, "CCSD(T) on a cluster": null, "HSE06-D3(BJ)": 4.1, "rev-vdW-DF2": null, "RPBE": null, "ωB97M-V": null}}]}]}, "states": {"about": "All of these are r²SCAN+rVV10's, unless a key names another method. An atom's number is its place in the cell, and a bonded neighbour is any atom within about 1.3 times the sum of the covalent radii, which at a saddle can be a mere contact. Energies count from the surface before the step, with any arriving gas far away. An imaginary wavenumber is from DFT's curvature along a direction that the optimiser's model gave, so its size is a lower limit. Stiff vibrations are the harmonic ones above 1300 cm⁻¹, of the atoms around the reacting bonds alone. Bader's charges are left out where their basins were doubtful, and on a slab with covalent bonds between like atoms, where their signs can mislead. Löwdin's are on another scale, and are too positive by the electrons that their orbitals miss, as their mean shows. A slab's gap and edges are those of the whole thin slab at its k-points, surface states and underside included, so they aren't the material's own. Those points omit Γ, so they can overstate even the slab's gap, and serve only to compare states. Where a molecule has no bound empty level, its LUMO is a state of its box. The dipole is the whole cell's, and is positive where its positive end is on top.", "in_order": [{"state": "the surface before the step", "is": "a minimum", "lengths_Å": {"Ge11–Br159": 2.3}, "bonded_neighbours_Å": {"Ge11": "Br159 2.30, Ge23 2.45, Ge27 2.45, Ge12 2.52", "Br159": "Ge11 2.30"}, "loewdin_charges_e": {"Ge11": 0.24, "Br159": -0.13, "mean of all atoms": 0.03}, "gap_eV": {"r²SCAN+rVV10": 1.74, "HSE06-D3(BJ)": 2.14}, "band_edges_from_the_vacuum_eV": {"r²SCAN+rVV10": {"highest_filled": -6.27, "lowest_empty": -4.53}, "HSE06-D3(BJ)": {"highest_filled": -6.51, "lowest_empty": -4.36}}, "dipole_e_Å": -1.57}, {"state": "the arriving gas", "is": "a molecule of H₂", "lengths_Å": {"H161–H162": 0.74}, "stiff_vibrations_per_cm": [4431], "bonded_neighbours_Å": {"H161": "H162 0.74", "H162": "H161 0.74"}, "loewdin_charges_e": {"H161": 0.04, "H162": 0.04, "mean of all atoms": 0.04}, "homo_lumo_gap_eV": {"r²SCAN+rVV10": 10.91, "HSE06-D3(BJ)": 11.48}}, {"state": "the path's start", "is": "a minimum", "energy_eV": -0.03, "lengths_Å": {"H161–Ge11": 5.31, "H162–Br159": 3.58, "H161–H162": 0.74, "Ge11–Br159": 2.3}, "stiff_vibrations_per_cm": [4418], "bonded_neighbours_Å": {"Ge11": "Br159 2.30, Ge23 2.45, Ge27 2.45, Ge12 2.52", "Br159": "Ge11 2.30", "H161": "H162 0.74", "H162": "H161 0.74"}, "loewdin_charges_e": {"Ge11": 0.24, "Br159": -0.13, "H161": 0.04, "H162": 0.04, "mean of all atoms": 0.03}, "gap_eV": {"r²SCAN+rVV10": 1.74, "HSE06-D3(BJ)": 2.14}, "dipole_e_Å": -1.58}, {"state": "the saddle", "is": "a saddle", "energy_eV": 1.76, "lengths_Å": {"H161–Ge11": 1.82, "H162–Br159": 1.95, "H161–H162": 0.87, "Ge11–Br159": 2.99}, "angles_deg": {"H162–H161–Ge11": 88, "Br159–Ge11–H161": 66, "H161–H162–Br159": 165, "Ge11–Br159–H162": 41}, "imaginary_wavenumber_per_cm": 571, "stiff_vibrations_per_cm": [2553], "bonded_neighbours_Å": {"Ge11": "H161 1.82, Ge23 2.42, Ge27 2.42, Ge12 2.50", "Br159": "none", "H161": "H162 0.87, Ge11 1.82", "H162": "H161 0.87"}, "loewdin_charges_e": {"Ge11": 0.29, "Br159": -0.41, "H161": 0.06, "H162": 0.17, "mean of all atoms": 0.03}, "gap_eV": {"r²SCAN+rVV10": 1.71, "HSE06-D3(BJ)": 2.12}, "dipole_e_Å": -1.55}, {"state": "the path's end", "is": "a minimum", "energy_eV": 0.53, "lengths_Å": {"H161–Ge11": 1.53, "H162–Br159": 1.43, "H161–H162": 2.66, "Ge11–Br159": 4.41}, "stiff_vibrations_per_cm": [2097, 2496], "bonded_neighbours_Å": {"Ge11": "H161 1.53, Ge27 2.44, Ge23 2.44, Ge12 2.50", "Br159": "H162 1.43", "H161": "Ge11 1.53", "H162": "Br159 1.43"}, "loewdin_charges_e": {"Ge11": 0.12, "Br159": -0.14, "H161": 0.02, "H162": 0.19, "mean of all atoms": 0.03}, "gap_eV": {"r²SCAN+rVV10": 1.74, "HSE06-D3(BJ)": 2.14}, "dipole_e_Å": -1.63}, {"state": "the surface after the step", "is": "a minimum", "lengths_Å": {"H161–Ge11": 1.53}, "stiff_vibrations_per_cm": [2106], "bonded_neighbours_Å": {"Ge11": "H161 1.53, Ge27 2.44, Ge23 2.44, Ge12 2.50", "H161": "Ge11 1.53"}, "loewdin_charges_e": {"Ge11": 0.12, "H161": 0.03, "mean of all atoms": 0.03}, "gap_eV": {"r²SCAN+rVV10": 1.74, "HSE06-D3(BJ)": 2.14}, "band_edges_from_the_vacuum_eV": {"r²SCAN+rVV10": {"highest_filled": -6.24, "lowest_empty": -4.5}, "HSE06-D3(BJ)": {"highest_filled": -6.48, "lowest_empty": -4.33}}, "dipole_e_Å": -1.53}, {"state": "the leaving gas", "is": "a molecule of HBr", "lengths_Å": {"H162–Br159": 1.42}, "stiff_vibrations_per_cm": [2636], "bonded_neighbours_Å": {"Br159": "H162 1.42", "H162": "Br159 1.42"}, "loewdin_charges_e": {"Br159": -0.14, "H162": 0.22, "mean of all atoms": 0.04}, "homo_lumo_gap_eV": {"r²SCAN+rVV10": 6.8, "HSE06-D3(BJ)": 7.32}}]}, "structures": {"about": "Positions in Å of the reacting groups and the atoms that hold them, with the vacuum along +z. The slab is periodic in its plane, so two bonded atoms may be printed a cell apart. The minima and saddles are r²SCAN+rVV10's.", "the path's start": "Ge11 8.74 8.00 15.33; Ge12 11.26 8.00 15.33; Ge23 8.09 6.00 14.08; Ge27 8.09 10.00 14.08; Br159 7.98 8.00 17.51; H161 10.36 6.02 19.99; H162 9.61 5.99 19.97", "the saddle": "Ge11 8.85 8.00 15.10; Ge12 11.34 8.00 15.29; Ge23 8.10 5.96 14.03; Ge27 8.10 10.04 14.03; Br159 6.08 8.03 16.23; H161 8.80 7.98 16.91; H162 7.93 8.00 16.85", "the path's end": "Ge11 8.70 8.01 15.37; Ge12 11.21 8.00 15.34; Ge23 8.10 6.04 14.07; Ge27 8.10 9.98 14.06; Br159 7.50 7.41 19.58; H161 8.18 8.03 16.81; H162 7.73 6.27 18.75"}, "run_times": ["relaxations with the learned potential PET-MAD and D3(BJ) (160 atoms): 30 s on 8 vCPUs (AMD EPYC).", "search for the step's paths with the learned potential PET-MAD and D3(BJ) (162 atoms): 2,911 s on 16 vCPUs (Intel Xeon).", "r²SCAN+rVV10 relaxation in our DFT code, with the learned potential PET-MAD choosing the steps, 4 runs (160 to 162 atoms): 105 to 345 s each on 16 vCPUs (AMD EPYC, Intel Xeon).", "r²SCAN+rVV10 single point in our DFT code, with a search for lower electronic states, 7 runs (160 to 162 atoms): 225 to 1,732 s each on 16 vCPUs (AMD EPYC, Intel Xeon).", "r²SCAN+rVV10 relaxation of a molecule in our DFT code, with the learned potential PET-MAD choosing the steps, 2 runs (2 atoms): 15 to 19 s each on 8 vCPUs (AMD EPYC, Intel Xeon).", "r²SCAN+rVV10 single point of a molecule in our DFT code, with a search for lower electronic states, 2 runs (2 atoms): 18 to 25 s each on 8 vCPUs (AMD EPYC, Intel Xeon).", "r²SCAN+rVV10 search for saddles and their ends in our DFT code, with the learned potential PET-MAD choosing the steps (162 atoms): 3,069 s on 16 vCPUs (AMD EPYC).", "rev-vdW-DF2 single point of a molecule in our DFT code, with a search for lower electronic states, 2 runs (2 atoms): 9 to 10 s each on 8 vCPUs (AMD EPYC).", "RPBE single point of a molecule in our DFT code, with a search for lower electronic states, 2 runs (2 atoms): 6 to 13 s each on 8 vCPUs (AMD EPYC).", "HSE06-D3(BJ) single point of a molecule in our DFT code, with a search for lower electronic states, 2 runs (2 atoms): 9 to 11 s each on 8 vCPUs (AMD EPYC).", "ωB97M-V single point of a molecule in our DFT code, with a search for lower electronic states, 2 runs (2 atoms): 22 to 26 s each on 8 vCPUs (AMD EPYC).", "rev-vdW-DF2 single point in our DFT code, with a search for lower electronic states (160 atoms): 152 s on 16 vCPUs (AMD EPYC).", "RPBE single point in our DFT code, with a search for lower electronic states (160 atoms): 178 s on 16 vCPUs (AMD EPYC).", "HSE06-D3(BJ) single point in our DFT code, with a search for lower electronic states (160 atoms): 37 s on one H200.", "ωB97M-V single point in our DFT code, with a search for lower electronic states (160 atoms): 141 s on one H100.", "rev-vdW-DF2 single points on 4 structures in our DFT code, with a search for lower electronic states (162 atoms): 1,902 s on 16 vCPUs (Intel Xeon).", "RPBE single points on 4 structures in our DFT code, with a search for lower electronic states (162 atoms): 2,047 s on 16 vCPUs (Intel Xeon).", "HSE06-D3(BJ) single points on 4 structures in our DFT code, with a search for lower electronic states (162 atoms): 162 s on one H100.", "ωB97M-V single points on 4 structures in our DFT code, with a search for lower electronic states (162 atoms): 551 s on one H100.", "r²SCAN+rVV10 force constants by finite differences in our DFT code, 5 runs (160 to 162 atoms): 932 to 2,604 s each on 16 vCPUs (AMD EPYC, Intel Xeon).", "r²SCAN+rVV10 force constants by finite differences in our DFT code, 2 runs (2 atoms): 22 to 26 s each on 8 vCPUs (AMD EPYC).", "single points of a molecule or a capped cluster in HSE06-D3(BJ), ωB97M-V, r²SCAN+rVV10, in a triple-zeta basis, in our DFT code, 7 runs (2 to 16 atoms): 4 to 24 s each on 8 vCPUs (AMD EPYC).", "CCSD(T) of a molecule or a capped cluster in a triple-zeta basis, with MP2 in a quadruple-zeta one, in our DFT code, 5 runs (14 to 16 atoms): 37 to 213 s each on 16 vCPUs (AMD EPYC, Intel Xeon).", "CCSD(T) of a molecule or a capped cluster in a triple-zeta basis, with MP2 in a quadruple-zeta one, in our DFT code, 2 runs (2 atoms): 5 to 8 s each on 8 vCPUs (AMD EPYC)."]}